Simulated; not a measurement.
{"formula": "C24H26N2O2Si2", "space_group": "P-1", "property": "refractive index and optical absorption", "method": {"name": "r²SCAN+rVV10 by independent particles, moved to HSE06's gap, without excitons, local fields, phonons or spin–orbit coupling", "program": "dft", "known_error": "In our tests on three crystals of molecules or rare-gas atoms the refractive index was 6 to 9% too high, partly because their relaxed cells are denser than the measured ones."}, "notes": ["Local fields, which are strong in a molecule or a molecular ion, would lower the index most along its bonds, and can halve the birefringence, though they hardly changed a carbonate's.", "The onsets rest on HSE06's gap, which is too narrow in such crystals, and leave out excitons, which lower a real edge and so take back much of that error, or reverse it. In our two tests, that gap lay 0.3 and 0.4 eV above the measured edge of absorption.", "Coordinates of k are in the reciprocal axes of the conventional cell.", "The remaining notes are on the crystal's structure and ground state.", "In a crystal of molecules, the gap in r²SCAN+rVV10 was typically 35 to 45% narrower than by G₀W₀ in our tests."], "structure": {"cell": {"a": 6.102, "b": 9.173, "c": 11.149, "alpha": 73.53, "beta": 72.64, "gamma": 84.26}, "sites": [["N", "2i", 0.1993, -0.0073, 0.3633], ["H", "2i", 0.0733, 0.2241, 0.5248], ["H", "2i", 0.09, 0.5517, 0.8633], ["H", "2i", 0.1688, 0.5043, 0.7128], ["H", "2i", 0.1839, 0.0236, 0.8418], ["H", "2i", 0.2065, 0.7884, 0.6114], ["H", "2i", 0.2404, 0.1755, 0.6989], ["H", "2i", 0.2692, 0.6969, 0.1734], ["H", "2i", 0.291, 0.8548, 0.0358], ["H", "2i", 0.3276, 0.6684, 0.0162], ["H", "2i", 0.3199, 0.6814, 0.3959], ["H", "2i", 0.3966, 0.4056, 0.4194], ["H", "2i", 0.3694, 0.4793, 0.8043], ["H", "2i", 0.4315, 0.1349, 0.7974], ["Si", "2i", 0.0846, 0.2727, 0.8925], ["C", "2i", 0.0427, 0.3452, 0.5128], ["C", "2i", 0.1464, 0.2112, 0.0522], ["C", "2i", 0.18, 0.6017, 0.4415], ["C", "2i", 0.1884, 0.4707, 0.8115], ["C", "2i", 0.2304, 0.7382, 0.0797], ["C", "2i", 0.2228, 0.4469, 0.4543], ["C", "2i", 0.2042, 0.1643, 0.1521], ["C", "2i", 0.251, 0.1385, 0.7992], ["C", "2i", 0.2787, 0.108, 0.264], ["C", "2i", 0.3311, 0.8776, 0.5635], ["C", "2i", 0.3364, 0.9817, 0.444], ["C", "2i", 0.4996, 0.9019, 0.6144], ["O", "2i", 0.4618, 0.1792, 0.2704]], "relaxed_in": "r²SCAN+rVV10", "starting_structure": "a measured one from the Crystallography Open Database"}, "values": {"refractive_index_at_long_wavelengths": 1.8, "electronic_permittivity": 3.3, "refractive_index_at_589_nm": 1.91, "refractive_index_at_589_nm_by_polarisation": {"at 44° from b": 1.61, "at 46° from a": 1.76, "at 30° from c": 2.35}, "birefringence_at_long_wavelengths": 0.518, "birefringence_at_589_nm": 0.737, "abbe_number": 8.1, "onset_of_direct_absorption_at_1_per_μm_eV": 3.36, "onset_above_band_gap_eV": 0.21, "onset_of_direct_absorption_at_10_per_μm_eV": 3.36, "direct_absorption_at_589_nm_per_μm": 0, "efficiency_of_an_ideal_solar_cell_0.5_μm_thick_by_direct_absorption_percent": 0.9}, "ground_state": {"method": "r²SCAN+rVV10", "program": "dft", "energy_above_hull_meV_per_atom": 318, "magnetic_order": "none"}, "notes_on_the_results": {"notes": ["Every transition is moved up by 0.64 eV, which makes the least direct gap 3.36 eV, as in HSE06. The band gap in HSE06 is 3.15 eV, and without phonons nothing is absorbed between the two.", "The transition across r²SCAN+rVV10's least direct gap, at the zone-boundary point k = (0, 0, 0.5), is allowed: its Kane energy 2|p|²/m is 2.77 eV, as a mean over polarisations.", "Some polarisation reaches 1 per μm at 3.36 eV, but from 3.56 to 3.92 eV none does, and only at 5.08 eV do they all. The first polarisation lies at 28° from c and the last at 40° from b, 66° apart. In between, the strongest absorption falls back to 0.00 per μm, at 3.64 eV.", "Up to 10 eV, the mean ε₂, smoothed by 0.1 eV, has 5 peaks, of which the lowest in energy and the most prominent are 11 at 3.4 eV, 1.2 at 4.0 eV, 4.1 at 6.0 eV and 2.8 at 6.7 eV.", "The mean indices, the absorption, its onsets and the efficiency are from n and k averaged over the three principal polarisations, whose permittivities are the eigenvalues of the complex tensor. The electronic permittivity is the mean of those eigenvalues in the static limit, and so needn't be the mean index squared.", "Sunlight (AM1.5G) offers 1.2 mA/cm² above the band gap of 3.15 eV, of which a film 500 nm thick on a mirror, with no reflection at its front, absorbs 0.4 by direct transitions. With only the radiative loss of a perfect absorber with that gap, a film's efficiency would be 0.9%.", "At photon energies where a polarisation has a negative ε₁ and an ε₂ under 0.05, it reflects light and hardly absorbs it, so its k counts as zero in the absorption, the onsets and the efficiency. That holds for a uniform film, and for these smeared lines, which have no far tails. Lines with tails could absorb much of that light, and so could a film of very fine grains, unless all three ε₁ are negative. Counting that k would raise the efficiency from 0.9 to 1.8%.", "The remaining notes are on the crystal's structure and ground state.", "Its volume ends 6% smaller than in the measured structure from which it began. The calculation leaves out thermal and zero-point expansion."]}, "run_times": {"this_property": ["HSE06 single point with band energies (56 atoms, 20 k-points, bands at 7 k-points): 29 s on 32 vCPUs (AMD EPYC).", "r²SCAN+rVV10 single point with independent-particle optics (56 atoms, 36 k-points, 18-point k-mesh for the optics, 213 bands, k·p interpolation between the k-points): 24 s on 16 vCPUs (AMD EPYC).", "r²SCAN+rVV10 single point with independent-particle optics (56 atoms, 36 k-points, 1 k-point for the optics, 79 empty bands): 24 s on 16 vCPUs (AMD EPYC).", "Together these used 28 vCPU-minutes."]}}